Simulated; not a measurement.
{"formula": "BaSr3Ir", "space_group": "Cmcm", "property": "Bader charges", "method": {"name": "r²SCAN+rVV10, with Bader's analysis of the density", "program": "our DFT code", "known_error": "In our tests on over 100 crystals, our DFT code's and VASP's mean charges of an element differed by 0.01 e in the median, and by about 0.3 e at most, in perchlorates, where our DFT code's match a calculation with all the electrons."}, "notes": ["Sites are numbered by element in the order of the structure's list, and are given only where an element's atoms differ by 0.05 e or more.", "A Bader charge is not an oxidation state: in a salt it's usually smaller, and in an alloy it also counts how the atoms share the space.", "Our own script averages the atoms' charges, and gives any maximum of the density on a bond between two like atoms of a non-metal or metalloid to those atoms.", "Electrons between the atoms, as in an electride, count as an atom's unless the density has a maximum there.", "The values leave out spin–orbit coupling."], "caution": "The crystal's structure or ground state is in some doubt; see the notes after the results.", "values": {"mean_charges_e": {"Ba": 0.74, "Sr": 0.62, "Ir": -2.61}, "charges_of_unlike_sites_e": {"Sr1": 0.27, "Sr2": 0.8}, "mean_basin_volumes_Å3": {"Ba": 44.8, "Sr": 42.8, "Ir": 54.7}}, "structure": {"cell": {"a": 9.403, "b": 10.605, "c": 9.147}, "sites": [["Ba", "4c", 0, 0.2277, 0.25], ["Sr", "4c", 0, 0.7693, 0.25], ["Sr", "8e", 0.297, 0, 0], ["Ir", "4c", 0, 0.495, 0.25]], "relaxed_in": "r²SCAN+rVV10", "starting_structure": "a calculated one from the Alexandria database"}, "ground_state": {"method": "r²SCAN+rVV10", "program": "our DFT code", "energy_above_hull_meV_per_atom": 26, "magnetic_order": "none"}, "notes_on_the_results": {"notes": ["The remaining notes are on the crystal's structure and ground state.", "Another structure of this formula, one from OQMD in space group P2_1, lies 10 meV per atom below the crystal."]}, "run_times": {"this_property": ["Our DFT code, r²SCAN+rVV10 single point with Bader charges (10 atoms, 192 k-points): 20 s on 16 vCPUs (Intel Xeon)."]}}